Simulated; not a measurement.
{"formula": "SmMg2H7", "space_group": "P4_12_12", "property": "phonon spectrum", "method": {"name": "harmonic phonons by finite displacements in r²SCAN", "program": "Our DFT code for the forces and phonopy 4.13 for the interpolation, with our own scripts for the force constants and sums", "known_error": "In our tests of r²SCAN on insulators without moments, the highest optical frequency at Γ, without any longitudinal shift, was typically 1.3% from the measured one (91 crystals) and the entropy at 298 K 1.2% (62), with nine in ten within about 6 and 4%, but one soft polar mode was 30% too low."}, "notes": ["The force constants are from frozen waves at 6 distinct wavevectors, on a superlattice that is at least 12 Å across.", "The LO–TO splitting is from Born charges and ε∞ found by perturbation theory in our DFT code with r²SCAN.", "The optical frequencies at Γ are without the shift of the longitudinal modes.", "The sums over the modes are given whether or not the crystal survives to each temperature, and leave out anharmonicity and thermal expansion.", "The sums also lack the part of the 4f electrons that are held in the core.", "An instability between the calculated wavevectors could be missed, as could a weak one to a uniform strain.", "The Debye temperature is that of a Debye spectrum with the same mean frequency, and can lie far from the usual one, which rests on the sound waves.", "The dispersion's lines are in the reciprocal axes of the conventional cell, and run from Γ up to the wave that doubles the primitive cell. A point with * is interpolated, which is least sure for the lowest branches, and can make a real mode imaginary. At ζ = 0 the longitudinal modes have their shift for that direction. Only the lowest and the highest modes are listed, and … stands for the rest.", "Our tests of these vibrations against measurement had no crystal with a partly filled 4f shell in the core.", "The remaining notes are on the crystal's structure and ground state.", "Sm is calculated as trivalent, with its 4f electrons held in the core, so their moment and levels are left out. Its PAW file is pslibrary's, regenerated with an added f projector that was set by agreement with VASP.", "Sm's empty 4f level may really lie below the conduction band, and narrow the gap.", "The gap in r²SCAN is usually too narrow, unless a real 4f level lies inside it."], "values": {"has_imaginary_modes": false, "highest_frequency_cm-1": 1372, "optical_frequencies_at_gamma_cm-1": [43, 88, 95, 100, 100, 106, 110, 116, 120, 120, 133, 167, 167, 173, 173, 180, 184, 187, 229, 229, 239, 242, 246, 248, 248, 268, 276, 276, 284, 284, 318, 318, 371, 410, 476, 523, 523, 545, 564, 564, 615, 615, 622, 642, 688, 714, 714, 737, 737, 756, 766, 772, 772, 792, 797, 797, 824, 839, 844, 847, 848, 848, 872, 895, 895, 965, 965, 966, 972, 978, 994, 1004, 1004, 1023, 1026, 1040, 1053, 1053, 1064, 1064, 1068, 1075, 1077, 1077, 1084, 1105, 1106, 1135, 1135, 1137, 1140, 1140, 1185, 1191, 1191, 1193, 1218, 1222, 1223, 1223, 1245, 1251, 1272, 1272, 1272, 1278, 1288, 1289, 1289, 1302, 1306, 1306, 1341, 1347, 1353, 1369, 1369], "highest_longitudinal_frequency_at_gamma_cm-1": 1372, "frequencies_at_zone_boundary_cm-1": {"M": [35, 35, 75, 75, 101, 101, 108, 108, 110, 110, 111, 111, 153, 153, 153, 153, 210, 210, 212, 212, 222, 222, 232, 232, 233, 233, 241, 241, 255, 255, 273, 273, 304, 304, 310, 310, 431, 431, 484, 484, 515, 515, 584, 584, 651, 651, 686, 686, 686, 686, 707, 707, 741, 741, 756, 756, 795, 795, 854, 854, 857, 857, 868, 868, 886, 886, 923, 923, 935, 935, 939, 939, 989, 989, 995, 995, 1035, 1035, 1040, 1040, 1071, 1071, 1078, 1078, 1081, 1081, 1088, 1088, 1123, 1123, 1137, 1137, 1162, 1162, 1171, 1171, 1189, 1189, 1198, 1198, 1238, 1238, 1242, 1242, 1262, 1262, 1271, 1271, 1274, 1274, 1295, 1295, 1319, 1319, 1320, 1320, 1356, 1356, 1361, 1361], "X": [56, 56, 72, 72, 90, 90, 104, 104, 110, 110, 120, 120, 157, 157, 167, 167, 176, 176, 191, 191, 213, 213, 230, 230, 235, 235, 260, 260, 269, 269, 273, 273, 279, 279, 341, 341, 464, 464, 544, 544, 558, 558, 584, 584, 635, 635, 672, 672, 692, 692, 713, 713, 765, 765, 780, 780, 815, 815, 820, 820, 862, 862, 866, 866, 880, 880, 914, 914, 932, 932, 969, 969, 976, 976, 1009, 1009, 1023, 1023, 1038, 1038, 1054, 1054, 1065, 1065, 1081, 1081, 1104, 1104, 1136, 1136, 1149, 1149, 1160, 1160, 1173, 1173, 1195, 1195, 1214, 1214, 1222, 1222, 1233, 1233, 1256, 1256, 1269, 1269, 1279, 1279, 1296, 1296, 1300, 1300, 1328, 1328, 1358, 1358, 1366, 1366], "Z": [57, 57, 57, 57, 84, 84, 87, 87, 114, 114, 121, 121, 152, 152, 165, 165, 176, 176, 180, 180, 185, 185, 222, 222, 259, 259, 263, 263, 268, 268, 272, 272, 294, 294, 350, 350, 470, 470, 553, 553, 616, 616, 620, 620, 639, 639, 695, 695, 705, 705, 730, 730, 764, 764, 764, 764, 796, 796, 804, 804, 818, 818, 854, 854, 903, 903, 929, 929, 940, 940, 969, 969, 989, 989, 1009, 1009, 1036, 1036, 1043, 1043, 1060, 1060, 1060, 1060, 1084, 1084, 1100, 1100, 1110, 1110, 1135, 1135, 1157, 1157, 1169, 1169, 1184, 1184, 1213, 1213, 1237, 1237, 1242, 1242, 1256, 1256, 1269, 1269, 1279, 1279, 1298, 1298, 1302, 1302, 1323, 1323, 1359, 1359, 1369, 1369], "A": [67, 67, 67, 67, 102, 102, 102, 102, 114, 114, 114, 114, 162, 162, 162, 162, 204, 204, 204, 204, 231, 231, 231, 231, 241, 241, 241, 241, 264, 264, 264, 264, 301, 301, 301, 301, 510, 510, 510, 510, 563, 563, 563, 563, 656, 656, 656, 656, 695, 695, 695, 695, 753, 753, 753, 753, 797, 797, 797, 797, 862, 862, 862, 862, 927, 927, 927, 927, 962, 962, 962, 962, 984, 984, 984, 984, 1025, 1025, 1025, 1025, 1056, 1056, 1056, 1056, 1096, 1096, 1096, 1096, 1116, 1116, 1116, 1116, 1182, 1182, 1182, 1182, 1192, 1192, 1192, 1192, 1232, 1232, 1232, 1232, 1274, 1274, 1274, 1274, 1283, 1283, 1283, 1283, 1318, 1318, 1318, 1318, 1360, 1360, 1360, 1360], "R": [67, 67, 70, 70, 93, 93, 109, 109, 113, 113, 117, 117, 152, 152, 168, 168, 174, 174, 206, 206, 221, 221, 233, 233, 236, 236, 247, 247, 262, 262, 278, 278, 283, 283, 337, 337, 498, 498, 578, 578, 596, 596, 599, 599, 627, 627, 638, 638, 702, 702, 732, 732, 746, 746, 754, 754, 810, 810, 834, 834, 856, 856, 860, 860, 921, 921, 922, 922, 933, 933, 960, 960, 970, 970, 988, 988, 1019, 1019, 1029, 1029, 1058, 1058, 1069, 1069, 1080, 1080, 1095, 1095, 1130, 1130, 1159, 1159, 1164, 1164, 1174, 1174, 1198, 1198, 1205, 1205, 1227, 1227, 1237, 1237, 1252, 1252, 1261, 1261, 1287, 1287, 1289, 1289, 1307, 1307, 1324, 1324, 1363, 1363, 1364, 1364]}, "dispersion_cm-1": {"(ζ, 0, 0)": {"ζ = 0": [0, 0, 0, 43, 88, 95, 100, 102, 106, 110, 116, 120, 121, 133, 167, 168, 173, "…", 1341, 1347, 1353, 1369, 1372], "ζ = 1/4*": [44, 45, 50, 73, 89, 89, 98, 98, 107, 113, 119, 119, 139, 144, 166, "…", 1338, 1351, 1355, 1368, 1369], "ζ = 1/2": [56, 56, 72, 72, 90, 90, 104, 104, 110, 110, 120, 120, 157, 157, 167, 167, 176, 176, 191, 191, 213, 213, 230, 230, 235, 235, 260, 260, 269, 269, "…", 1296, 1296, 1300, 1300, 1328, 1328, 1358, 1358, 1366, 1366]}, "(ζ, ζ, 0)": {"ζ = 0": [0, 0, 0, 43, 88, 95, 100, 102, 106, 110, 116, 120, 121, 133, 167, 168, 173, "…", 1341, 1347, 1353, 1369, 1372], "ζ = 1/4*": [36, 58, 63, 80, 81, 96, 97, 102, 109, 115, 116, 118, 149, 159, 163, "…", 1336, 1352, 1356, 1367, 1367], "ζ = 1/2": [35, 35, 75, 75, 101, 101, 108, 108, 110, 110, 111, 111, 153, 153, 153, 153, 210, 210, 212, 212, 222, 222, 232, 232, 233, 233, 241, 241, 255, 255, "…", 1295, 1295, 1319, 1319, 1320, 1320, 1356, 1356, 1361, 1361]}, "(0, 0, ζ)": {"ζ = 0": [0, 0, 0, 43, 88, 100, 100, 102, 106, 110, 116, 120, 120, 133, 167, 167, 173, 173, 180, 184, 187, "…", 1306, 1306, 1341, 1353, 1357, 1369, 1369], "ζ = 1/4*": [31, 31, 48, 58, 79, 90, 96, 97, 108, 118, 118, 121, 131, 140, 164, "…", 1334, 1355, 1362, 1364, 1371], "ζ = 1/2": [57, 57, 57, 57, 84, 84, 87, 87, 114, 114, 121, 121, 152, 152, 165, 165, 175, 175, 180, 180, 185, 185, 222, 222, 259, 259, 263, 263, 268, 268, "…", 1298, 1298, 1302, 1302, 1323, 1323, 1359, 1359, 1369, 1369]}}, "density_of_states": {"bin_width_cm-1": 100, "percent_of_modes": [5, 11, 12, 2, 1, 4, 5, 7, 7, 8, 10, 10, 11, 7]}, "mean_frequency_cm-1": 752, "mean_frequency_by_element_cm-1": {"Sm": 107, "Mg": 246, "H": 988}, "debye_temperature_of_the_mean_frequency_K": 1442, "widest_gap_cm-1": 39, "branch_groups": [{"branches": 36, "range_cm-1": [0, 371], "kinetic_energy_percent": {"Mg": 65, "Sm": 33}}, {"branches": 80, "range_cm-1": [410, 1341], "kinetic_energy_percent": {"H": 99}}, {"branches": 4, "range_cm-1": [1347, 1372], "kinetic_energy_percent": {"H": 100}}], "zero_point_energy_meV_per_atom": 139.8, "vibrational_free_energy_meV_per_atom": {"50 K": 140, "100 K": 139, "200 K": 133, "298 K": 124, "600 K": 74, "1000 K": -37}, "vibrational_entropy_J_per_K_mol_atoms": {"50 K": 0.9, "100 K": 3.0, "200 K": 7.2, "298 K": 10.8, "600 K": 21.1, "1000 K": 31.6}, "isochoric_heat_capacity_J_per_K_mol_atoms": {"50 K": 1.9, "100 K": 4.4, "200 K": 7.7, "298 K": 11.0, "600 K": 18.4, "1000 K": 22.1}, "isochoric_specific_heat_at_298_K_J_per_g_K": 0.533, "mean_on_site_force_constant_N_per_m": {"Sm": 149, "Mg": 110, "H": 62}, "rms_displacement_along_one_axis_at_298_K_Å": {"Sm": 0.085, "Mg": 0.093, "H": 0.151}, "rms_displacement_along_one_axis_at_0_K_Å": {"Sm": 0.036, "Mg": 0.057, "H": 0.138}, "rms_displacement_by_axis_at_298_K_Å": {"Sm": {"c": 0.091, "perpendicular to c": 0.082}, "Mg": {"c": 0.098, "perpendicular to c": 0.09}, "H": {"c": 0.154, "perpendicular to c": 0.15}}}, "structure": {"cell": {"a": 6.198, "c": 9.351}, "sites": [["Sm", "4a", 0.2275, 0.2275, 0], ["Mg", "8b", 0.0302, 0.738, 0.9006], ["H", "4a", 0.7462, 0.7462, 0], ["H", "8b", 0.0261, 0.9615, 0.3777], ["H", "8b", 0.065, 0.4233, 0.824], ["H", "8b", 0.1586, 0.6909, 0.5041]], "relaxed_in": "r²SCAN", "starting_structure": "a calculated one from the Materials Project"}, "ground_state": {"method": "r²SCAN", "program": "our DFT code", "energy_above_hull_meV_per_atom": 33, "magnetic_order_without_4f_moments": "none"}, "notes_on_the_results": {"notes": ["The zone's boundary is listed only where a wave doubles the cell. The softest mode there has 92% of its kinetic energy on Sm. H moves furthest."]}, "run_times": {"this_property": ["Our DFT code, r²SCAN single point (40 atoms, 64 k-points): 31 s on 4 vCPUs (AMD EPYC).", "Our DFT code, r²SCAN single point, 140 runs: from 15 s (40 atoms, 64 k-points) to 65 s (80 atoms, 32 k-points) on 16 vCPUs (AMD EPYC), summing to 83 min.", "Our DFT code, r²SCAN DFPT permittivity and Born charges with their ground state (40 atoms, 36 k-points, 144-point k-mesh for the field's response in a reduced basis): 99 s on 16 vCPUs (AMD EPYC).", "phonopy, phonon spectrum and thermal properties from given force constants (40 atoms): 14 s on 4 vCPUs (Intel Xeon).", "phonopy, phonon density of states from given force constants (40 atoms): 3 s on 4 vCPUs (Intel Xeon).", "phonopy, phonon dispersion from given force constants (40 atoms): 3 s on 4 vCPUs (Intel Xeon).", "Together these used 23 vCPU-hours."]}}